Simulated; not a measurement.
{"formula": "Au8Al", "space_group": "I4/mmm", "property": "electric field gradients and quadrupole couplings", "method": {"name": "r²SCAN", "program": "dft", "known_error": "These runs use's own PAW data, which differ from the ground state's."}, "notes": ["The gradients are for atoms at rest. Vzz is the tensor's principal value of largest size. A coupling is the size of eQVzz/h, for the isotope's tabulated quadrupole moment Q (Stone, IAEA, INDC(NDS)-0833, 2021). A site's number counts its element's sites in the structure's order.", "Spin–orbit coupling is left out, which can move the gradients at and beside Au. In our tests it moved some heavy elements' by next to nothing, and Bi's in Bi₂Se₃ by over half."], "caution": "Some of these results are doubtful; see the notes after them.", "values": {"sites": {"Au1": {"Vzz_1e21_V_per_m2": -7.7, "asymmetry": 0.03, "Vzz_axis": "at right angles to c", "isotope": "197Au", "quadrupole_coupling_size_MHz": 102, "highest_NQR_line_MHz": 50.9}, "Au2": {"Vzz_1e21_V_per_m2": 4.44, "asymmetry": 0.7, "Vzz_axis": "at right angles to c (along its bonds to Al and Au)", "isotope": "197Au", "quadrupole_coupling_size_MHz": 58.7, "highest_NQR_line_MHz": 31.6}, "Al": {"Vzz_1e21_V_per_m2": 0.07, "asymmetry": 0.0, "isotope": "27Al", "quadrupole_coupling_size_MHz": 0.264, "highest_NQR_line_MHz": 0.079}}}, "structure": {"cell": {"a": 8.749, "c": 4.047}, "sites": [["Au", "8h", 0.3389, 0.3389, 0], ["Au", "8i", 0.3288, 0, 0], ["Al", "2a", 0, 0, 0]], "relaxed_in": "r²SCAN", "starting_structure": "a calculated one from the Alexandria database"}, "ground_state": {"method": "r²SCAN", "program": "dft", "energy_above_hull_meV_per_atom": 28, "magnetic_order": "none"}, "notes_on_the_results": {"notes": ["By Löwdin's projections in the DFT code, Au1's d orbitals hold 9.73 electrons, and dxy + dx²−y² − (dxz + dyz)/2 − dz² is −0.02, with z along the axis of Vzz; Au2's d orbitals hold 9.75 electrons, and dxy + dx²−y² − (dxz + dyz)/2 − dz² is +0.02, with z along the axis of Vzz. These counts move charge from anions to cations, so they compare only between sites with like neighbours, and to about 0.03 electron. A positive imbalance makes Vzz more positive, but uneven p orbitals, which aren't counted, often outweigh it.", "The gradient at Au1 and Au2 is less sure than the known error says. Those of linear gold(I) were 11 to 38% too small, and those of square-planar gold(III) up to 1.9 mm/s off, most of all where the measured one is near zero.", "At Al, a coarser mesh of k-points may change the gradient by up to a quarter, or by 0.04 × 10²¹ V/m² where it is small.", "The remaining notes are on the crystal's structure and ground state.", "The crystal's relaxation moved far from the starting structure."]}, "run_times": {"this_property": ["r²SCAN single point with electric field gradients (9 atoms, 2,560 k-points): 90 s on 4 vCPUs (Intel Xeon).", "r²SCAN single point with electric field gradients on a coarser k-mesh as a check (9 atoms, 1,296 k-points): 41 s on 4 vCPUs (Intel Xeon).", "r²SCAN single point (9 atoms, 648 k-points): 27 s on 4 vCPUs (AMD EPYC).", "Together these used 11 vCPU-minutes."]}}